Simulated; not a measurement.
{"material": "amorphous SiO₂/largely crystalline HfO₂ with an oxide layer of 75% Nb and 25% Ge", "family": "dipole layers between amorphous silica and largely crystalline hafnia", "design": {"dopant": "Ge", "codopant": "Nb", "share": 75}, "added_cations_1e14_per_cm2": {"Ge": 1.81, "Nb": 5.44}, "method": "Learned potentials made this structure. NEP89 quenched the two films, and PET-MAD relaxed them, and then, with every mass set to 25 u, melted the middle of the stack at 5000 K, held it at 3200 K for 4.5 ps, cooled it to 1400 K in 9 ps and then to 100 K, and relaxed it. r²SCAN at 500 eV (PAW, Γ point, dipole correction) then relaxed it for up to 12 steps, towards 0.12 eV/Å. Atoms tagged 0 stayed where the potentials put them, and those tagged 2 moved as one body. The undoped stacks' and crystalline oxides' values were calculated beforehand in the DFT code, with the same PAW files. A threshold shift is the vacuum step of a blank, which is the same stack with a layer of HfO₂, less this stack's.", "check_against_measurements": "This method missed its check: for six elements, differences between mean shifts were 0.32 V off, where 0.25 was allowed and predicting no change gives 0.44. That supports a large change's direction, and not its size. The other quantities are unchecked. No measured shift was compared for Ge. No measured shift was compared for Nb.", "limits": "There is no silicon channel, gate metal or fixed charge, and the layer was put at the interface by hand. The potentials have no explicit long-range electrostatics. PET-MAD's energies favour large dipoles more than r²SCAN's do, so it probably exaggerates differences between layers. The slab's free faces can set its gap. The melt's height is fixed by an assumed volume for each oxide, which the added thickness mostly repeats.", "note": "This is one small glass. Its step scatters from glass to glass by 0.6 to 1.2 V, depending on the layer, so only the mean of many is a prediction. A state's shares are as the DFT code divides it among the atoms, and another division would give other shares.", "zero_of_the_shifts": "The blank only adds HfO₂ to HfO₂, which should shift nothing, yet its vacuum step lies 0.26 ± 0.05 V from that of the stack with no layer, for an unknown cause. So the zero of these shifts is unsure by about that much, and those from the blank were mostly more negative than the measured ones. This layer's mean shift is negative from the blank and positive from the stack with no layer, so the calculation doesn't show which way it moves a threshold.", "threshold_shift_of_all_cells_V": {"mean": -0.16, "standard_error": 0.061, "cells": 126, "mean_from_the_stack_with_no_layer": 0.1}, "r2SCAN": {"vacuum_step_hafnia_less_silica_eV": -1.046, "slab_gap_eV": 3.419, "highest_filled_state_shares": {"O": 0.95, "Si": 0.0, "Hf": 0.04, "Nb": 0.0, "Ge": 0.0}, "lowest_empty_state_shares": {"O": 0.37, "Si": 0.0, "Hf": 0.06, "Nb": 0.57, "Ge": 0.0}, "threshold_shift_V": 0.047, "largest_force_left_eV_per_angstrom": 0.14, "dopants": {"Ge": {"effective_coordination_number": 3.96, "oxygen_bond_angstrom": 1.754, "share_of_its_oxygens_on_Si": 0.38, "share_of_its_oxygens_on_Hf": 0.38}, "Nb": {"effective_coordination_number": 4.52, "oxygen_bond_angstrom": 1.904, "share_of_its_oxygens_on_Si": 0.32, "share_of_its_oxygens_on_Hf": 0.52}}, "Si_O_Si_bridges": 41, "oxygens_on_one_Si": 14, "O_O_bonds": 0}, "structure_from_the_learned_potentials": {"cell_angstrom": [10.5, 10.5, 30.0], "elements": "O O Si Si Si Si O Si O O O Si O O O O O O O O Si Si Si Si O O O O O O O Si O O O O O O Si O Si O O O Si Si Si Si O O Si Si Si O O O Si O O O O O O Si Si Si O O O O O O Hf O O O Hf O Hf O O Hf Hf O Hf O O O O Hf O Hf Hf O O O O O O O O O O O O O O O O Hf O O Hf Hf O Hf O O O O Hf Hf Hf O Hf Hf Hf Hf O O O O O O Hf O O O O Hf Hf O O Hf O O O O O O O O O O O Nb O Nb O Nb O O Ge O O Ge O Nb Nb Nb O", "tags": "010000111110011101010010010000100010011011011011111011111011000100110000112111222221222122211122112221212111111212222112121212211211222112112121111111111111111111111111111", "positions_angstrom": [[1.488, 1.186, 7.144], [3.636, 1.459, 10.122], [5.208, 3.607, 6.488], [2.001, 6.512, 8.709], [0.108, 1.765, 7.839], [2.524, 10.424, 6.918], [0.276, 1.2, 12.153], [8.388, 9.78, 16.627], [3.481, 3.479, 11.737], [5.185, 1.351, 12.141], [7.49, 2.384, 12.209], [10.142, 4.735, 8.139], [2.964, 9.984, 8.437], [9.23, 8.185, 10.564], [4.102, 9.441, 10.432], [9.625, 9.014, 15.963], [0.076, 7.246, 5.345], [1.649, 9.495, 16.955], [6.92, 10.474, 6.357], [6.035, 2.269, 14.462], [5.449, 0.636, 6.691], [6.545, 5.991, 6.63], [4.377, 4.812, 11.759], [3.738, 6.014, 6.353], [5.057, 3.62, 8.105], [6.65, 3.761, 10.074], [7.717, 6.801, 5.874], [5.443, 2.107, 6.011], [2.614, 6.814, 5.521], [1.752, 9.341, 5.986], [2.298, 7.361, 10.051], [5.653, 4.68, 9.168], [9.348, 0.839, 7.329], [1.266, 7.563, 7.713], [6.919, 9.332, 11.058], [9.539, 5.99, 7.318], [3.376, 6.123, 7.938], [2.831, 8.422, 12.375], [9.629, 4.946, 11.147], [9.103, 8.836, 6.46], [6.459, 1.478, 13.128], [0.417, 1.63, 9.438], [10.342, 3.314, 7.358], [1.044, 0.278, 14.543], [7.045, 3.822, 11.637], [9.23, 7.217, 6.274], [3.751, 1.884, 11.688], [6.829, 9.031, 12.683], [4.627, 5.311, 10.23], [9.368, 4.58, 9.583], [1.27, 1.4, 13.406], [4.172, 0.146, 9.316], [2.622, 8.778, 10.821], [8.153, 4.976, 11.839], [8.027, 7.976, 13.035], [1.337, 9.83, 10.639], [0.238, 0.555, 10.669], [7.96, 9.428, 8.554], [2.736, 1.257, 12.769], [9.168, 0.194, 10.507], [6.523, 4.466, 6.062], [3.907, 4.44, 5.925], [3.986, 0.092, 6.171], [8.262, 9.414, 10.142], [1.427, 7.761, 6.096], [8.323, 10.082, 7.127], [5.784, 4.4, 12.501], [10.114, 5.602, 14.765], [5.176, 6.732, 6.163], [1.083, 5.178, 8.749], [6.45, 5.825, 8.281], [5.37, 0.556, 8.31], [6.347, 7.322, 16.878], [8.146, 6.795, 18.166], [7.478, 4.271, 22.833], [2.644, 8.41, 14.879], [6.657, 3.873, 15.465], [7.45, 5.762, 15.924], [7.479, 8.052, 24.212], [0.484, 6.805, 22.63], [3.979, 4.277, 22.842], [5.729, 5.388, 23.116], [3.977, 8.055, 24.218], [5.598, 6.155, 18.556], [5.729, 0.144, 23.125], [0.479, 4.276, 22.842], [9.228, 1.506, 24.605], [3.784, 6.029, 12.551], [2.228, 1.511, 24.612], [3.978, 2.807, 24.236], [5.729, 1.508, 24.602], [8.836, 2.318, 17.699], [7.486, 6.433, 20.146], [0.221, 5.634, 18.826], [2.229, 9.203, 24.649], [2.229, 3.956, 24.655], [9.587, 4.016, 16.987], [7.932, 1.488, 19.311], [9.225, 3.951, 24.654], [0.482, 9.53, 22.832], [3.971, 1.558, 22.649], [0.666, 7.101, 16.594], [2.227, 6.761, 24.596], [6.532, 8.298, 20.072], [7.477, 1.553, 22.647], [9.481, 2.917, 21.046], [9.165, 5.645, 21.045], [3.615, 4.431, 19.096], [5.65, 5.668, 21.013], [1.427, 4.075, 18.742], [1.926, 2.996, 20.435], [3.967, 6.806, 22.632], [9.456, 5.949, 16.835], [0.481, 8.053, 24.217], [5.731, 9.199, 24.644], [2.229, 0.149, 23.13], [7.479, 9.526, 22.826], [8.95, 8.085, 20.524], [5.463, 2.842, 20.271], [3.977, 9.53, 22.832], [0.372, 1.573, 20.575], [0.479, 2.806, 24.237], [3.92, 6.312, 20.159], [9.23, 6.756, 24.584], [0.241, 6.823, 20.527], [9.229, 5.387, 23.116], [2.228, 5.393, 23.121], [3.628, 1.973, 20.612], [2.088, 5.811, 20.874], [5.732, 3.953, 24.655], [4.834, 6.96, 15.615], [0.239, 2.299, 18.634], [5.727, 6.759, 24.583], [0.48, 1.558, 22.65], [7.479, 2.804, 24.233], [8.431, 3.428, 14.499], [6.138, 0.066, 20.812], [9.228, 9.196, 24.642], [5.245, 8.9, 17.878], [5.619, 4.105, 18.598], [9.23, 0.143, 23.125], [3.716, 8.304, 20.186], [7.477, 6.8, 22.628], [7.57, 2.73, 20.797], [10.382, 3.84, 12.058], [2.75, 5.859, 14.765], [10.354, 6.28, 11.703], [5.45, 8.36, 13.215], [0.978, 2.762, 14.258], [4.02, 0.705, 19.159], [6.921, 3.092, 17.249], [7.438, 4.353, 19.549], [0.18, 8.418, 13.436], [8.362, 9.622, 18.295], [8.611, 0.869, 16.418], [10.072, 3.998, 13.956], [7.047, 10.492, 13.388], [3.338, 5.584, 16.411], [2.965, 6.848, 17.962], [4.883, 9.544, 19.508], [4.88, 4.388, 16.505], [2.155, 0.537, 21.061], [9.592, 7.76, 12.251], [7.127, 8.959, 16.095], [2.079, 4.262, 16.901], [1.576, 8.003, 17.829], [9.376, 0.136, 21.023], [0.866, 9.045, 15.162], [7.966, 9.661, 20.102], [3.814, 7.494, 13.754], [0.958, 8.29, 19.406]]}, "structure_after_r2SCAN": {"cell_angstrom": [10.5, 10.5, 30.0], "elements": "O O Si Si Si Si O Si O O O Si O O O O O O O O Si Si Si Si O O O O O O O Si O O O O O O Si O Si O O O Si Si Si Si O O Si Si Si O O O Si O O O O O O Si Si Si O O O O O O Hf O O O Hf O Hf O O Hf Hf O Hf O O O O Hf O Hf Hf O O O O O O O O O O O O O O O O Hf O O Hf Hf O Hf O O O O Hf Hf Hf O Hf Hf Hf Hf O O O O O O Hf O O O O Hf Hf O O Hf O O O O O O O O O O O Nb O Nb O Nb O O Ge O O Ge O Nb Nb Nb O", "tags": "010000111110011101010010010000100010011011011011111011111011000100110000112111222221222122211122112221212111111212222112121212211211222112112121111111111111111111111111111", "positions_angstrom": [[1.488, 1.186, 7.144], [3.595, 1.452, 10.101], [5.208, 3.607, 6.488], [2.001, 6.512, 8.709], [0.108, 1.765, 7.839], [2.524, 10.424, 6.918], [0.415, 1.219, 12.096], [8.32, 9.647, 16.312], [3.518, 3.435, 11.755], [5.303, 1.329, 11.955], [7.57, 2.405, 12.18], [10.142, 4.735, 8.139], [2.964, 9.984, 8.437], [9.276, 8.108, 10.475], [4.126, 9.434, 10.413], [9.602, 8.911, 15.704], [0.076, 7.246, 5.345], [1.572, 9.477, 16.85], [6.92, 10.474, 6.357], [6.023, 2.187, 14.328], [5.449, 0.636, 6.691], [6.545, 5.991, 6.63], [4.395, 4.779, 11.77], [3.738, 6.014, 6.353], [5.057, 3.62, 8.105], [6.631, 3.729, 10.064], [7.717, 6.801, 5.874], [5.443, 2.107, 6.011], [2.614, 6.814, 5.521], [1.752, 9.341, 5.986], [2.319, 7.347, 10.046], [5.653, 4.68, 9.168], [9.348, 0.839, 7.329], [1.266, 7.563, 7.713], [6.953, 9.225, 11.012], [9.539, 5.99, 7.318], [3.376, 6.123, 7.938], [2.868, 8.418, 12.343], [9.598, 4.904, 11.12], [9.103, 8.836, 6.46], [6.529, 1.424, 13.016], [0.398, 1.606, 9.429], [10.342, 3.314, 7.358], [1.059, 0.238, 14.466], [7.06, 3.822, 11.61], [9.23, 7.217, 6.274], [3.817, 1.845, 11.661], [6.89, 8.958, 12.638], [4.646, 5.3, 10.251], [9.354, 4.533, 9.559], [1.39, 1.363, 13.367], [4.172, 0.146, 9.316], [2.649, 8.768, 10.793], [8.109, 5.033, 11.769], [8.113, 7.926, 12.98], [1.359, 9.796, 10.605], [0.272, 0.521, 10.65], [7.96, 9.428, 8.554], [2.882, 1.18, 12.796], [9.206, 0.119, 10.568], [6.523, 4.466, 6.062], [3.907, 4.44, 5.925], [3.986, 0.092, 6.171], [8.302, 9.356, 10.124], [1.427, 7.761, 6.096], [8.323, 10.082, 7.127], [5.808, 4.365, 12.528], [10.078, 5.514, 14.628], [5.176, 6.732, 6.163], [1.083, 5.178, 8.749], [6.45, 5.825, 8.281], [5.37, 0.556, 8.31], [6.337, 7.234, 16.703], [8.099, 6.71, 17.953], [7.357, 4.226, 22.556], [2.732, 8.44, 14.866], [6.534, 3.895, 15.207], [7.462, 5.687, 15.717], [7.357, 8.007, 23.934], [0.362, 6.76, 22.353], [3.857, 4.232, 22.565], [5.608, 5.342, 22.839], [3.855, 8.01, 23.94], [5.543, 6.071, 18.3], [5.607, 0.098, 22.847], [0.357, 4.231, 22.565], [9.107, 1.461, 24.327], [3.794, 5.985, 12.56], [2.106, 1.466, 24.334], [3.857, 2.762, 23.958], [5.607, 1.463, 24.325], [8.678, 2.163, 17.301], [7.37, 6.329, 19.932], [0.183, 5.566, 18.557], [2.107, 9.158, 24.371], [2.107, 3.91, 24.378], [9.752, 3.918, 16.912], [7.781, 1.403, 18.901], [9.103, 3.906, 24.376], [0.36, 9.485, 22.555], [3.849, 1.512, 22.372], [0.63, 7.067, 16.434], [2.106, 6.715, 24.318], [6.451, 8.211, 19.762], [7.356, 1.508, 22.37], [9.396, 2.836, 20.646], [9.074, 5.569, 20.775], [3.592, 4.359, 18.899], [5.535, 5.616, 20.749], [0.992, 3.789, 18.219], [1.706, 2.924, 19.938], [3.845, 6.761, 22.354], [9.442, 5.895, 16.67], [0.359, 8.008, 23.939], [5.609, 9.154, 24.366], [2.107, 0.104, 22.852], [7.357, 9.481, 22.548], [8.877, 8.016, 20.274], [5.383, 2.738, 20.038], [3.855, 9.485, 22.555], [0.252, 1.443, 20.261], [0.357, 2.761, 23.959], [3.804, 6.238, 19.898], [9.108, 6.711, 24.307], [0.176, 6.699, 20.276], [9.107, 5.342, 22.839], [2.107, 5.348, 22.843], [3.475, 2.012, 20.294], [2.007, 5.781, 20.682], [5.61, 3.908, 24.377], [4.843, 6.792, 15.441], [0.026, 1.906, 18.249], [5.605, 6.714, 24.305], [0.359, 1.513, 22.372], [7.357, 2.759, 23.955], [8.468, 3.265, 14.613], [6.09, -0.008, 20.497], [9.106, 9.151, 24.364], [5.218, 8.874, 17.59], [5.539, 4.028, 18.378], [9.108, 0.098, 22.848], [3.666, 8.269, 19.89], [7.355, 6.754, 22.351], [7.474, 2.551, 20.477], [10.238, 3.744, 12.049], [2.621, 5.913, 14.674], [10.405, 6.2, 11.621], [5.501, 8.316, 13.164], [1.092, 2.738, 14.186], [3.926, 0.692, 18.912], [6.886, 3.124, 16.979], [7.332, 4.267, 19.351], [0.296, 8.345, 13.283], [8.323, 9.498, 17.969], [8.454, 0.725, 16.03], [10.07, 3.861, 13.948], [7.123, 10.447, 13.276], [3.273, 5.512, 16.266], [2.917, 6.794, 17.783], [4.806, 9.527, 19.212], [4.791, 4.276, 16.276], [2.061, 0.534, 20.787], [9.652, 7.688, 12.157], [7.084, 8.804, 15.768], [2.055, 4.126, 16.63], [1.537, 7.964, 17.683], [9.188, 0.113, 20.742], [0.889, 8.988, 15.032], [7.89, 9.53, 19.782], [3.843, 7.493, 13.711], [0.867, 8.233, 19.235]]}, "run_times": ["melt and quench of 2 cells with the learned potential PET-MAD, 64 runs (171 atoms): 3,231 to 6,951 s each on 4 vCPUs (AMD EPYC).", "r²SCAN relaxation, 127 runs (171 atoms): 97 to 907 s each on 16 vCPUs (AMD EPYC, Intel Xeon).", "HSE06 single point, 4 runs (171 atoms): 388 to 1,281 s each on 16 vCPUs (AMD EPYC, Intel Xeon)."]}